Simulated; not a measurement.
{"formula": "Ti2NbSi6", "space_group": "C222", "property": "Bader charges", "method": {"name": "r²SCAN, with Bader's analysis of the density", "program": "our DFT code", "known_error": "In our tests on over 100 crystals, our DFT code's and VASP's mean charges of an element differed by 0.01 e in the median, and by about 0.3 e at most, in perchlorates, where our DFT code's match a calculation with all the electrons."}, "notes": ["A Bader charge is not an oxidation state: in a salt it's usually smaller, and in an alloy it also counts how the atoms share the space.", "Our own script averages the atoms' charges, and gives any maximum of the density on a bond between two like atoms of a non-metal or metalloid to those atoms.", "Electrons between the atoms, as in an electride, count as an atom's unless the density has a maximum there."], "values": {"mean_charges_e": {"Ti": 1.28, "Nb": 0.87, "Si": -0.57}, "mean_basin_volumes_Å3": {"Ti": 9.7, "Nb": 13.8, "Si": 15.7}}, "structure": {"cell": {"a": 4.745, "b": 8.186, "c": 6.571}, "sites": [["Ti", "4k", 0.25, 0.25, 0.6672], ["Nb", "2a", 0, 0, 0], ["Si", "4g", 0, 0.3365, 0], ["Si", "8l", 0.237, 0.4193, 0.3358]], "relaxed_in": "r²SCAN", "starting_structure": "a calculated one, made by putting other elements into a structure from the Materials Project or the Crystallography Open Database and relaxing it with the learned potential PET-OMat"}, "ground_state": {"method": "r²SCAN", "program": "our DFT code", "energy_above_hull_meV_per_atom": 14, "magnetic_order": "none"}, "run_times": {"this_property": ["Our DFT code, r²SCAN single point with Bader charges (9 atoms, 756 k-points): 28 s on 4 vCPUs (AMD EPYC)."]}}